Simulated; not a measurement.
{"formula": "Sr2Cu2ZnO2S2", "space_group": "I4/mmm", "property": "relaxed structure and formation energy", "method": {"name": "r²SCAN", "program": "dft", "known_error": "On compounds other than oxides and halides in our tests, it missed measured formation enthalpies by 0.06 eV per atom and volumes by 1.6% on average. Its competing phases and elements may have used one too. Put on one zero, their energies agreed within 0.13 meV per atom in nine of ten, but about one magnetic run in fifty ended in another state."}, "notes": ["A learned potential took the relaxation's first steps, and DFT finished it. No distortion of lower symmetry was looked for, except any that an order of spins or orbitals brings, so the crystal may be unstable against one.", "The hull is built from a list of measured and predicted phases of these elements, in the same method. Most of those were relaxed by a learned potential and then loosely by DFT, which in a few left the potential's cell as it was.", "In our tests the cohesive energies of 22 transition metals missed by 0.4 eV per atom on average, and a compound carries its elements' errors in proportion.", "Our list of phases has no other structure of this formula, so none was compared.", "r²SCAN puts Cu's and Ag's filled d levels too high, so such a compound's gap is typically 0.6 to 1.1 eV too narrow, and can close."], "values": {"formation_energy_eV_per_atom": -1.651, "energy_above_hull_meV_per_atom": 76, "cohesive_energy_eV_per_atom": 4.37, "band_gap_eV": 1.28, "gap_is_direct": false, "least_direct_gap_eV": 1.56, "density_g_per_cm3": 5.44, "volume_Å3_per_atom": 15.72, "magnetic_order": "none", "dimensions_of_bonding": 3, "is_polar": false, "nearest_neighbours_Å": {"Zn–O": 2.0, "Cu–S": 2.41, "Sr–O": 2.58}, "neighbours": {"Sr": "4 O at 2.58 Å and 4 S at 3.17 Å", "Cu": "4 S at 2.41 Å and 4 Cu at 2.82 Å [CuS₄ tetrahedron]", "Zn": "4 O at 2.00 Å and 2 S at 3.09 Å", "O": "2 Zn at 2.00 Å (180° apart) and 4 Sr at 2.58 Å", "S": "4 Cu at 2.41 Å, 1 Zn at 3.09 Å and 4 Sr at 3.17 Å"}, "shortest_distances_of_other_pairs_Å": {"Sr–Zn": 3.26, "Sr–Sr": 3.26, "Sr–Cu": 3.45, "Zn–Zn": 3.99}, "lowest_mixture_of_other_formulas": [{"formula": "SrZnOS", "space_group": "P6_3mc", "share_of_atoms": 0.444, "formation_energy_eV_per_atom": -2.054, "structure_is_from": "OQMD"}, {"formula": "Cu", "share_of_atoms": 0.222}, {"formula": "SrS", "space_group": "Fm-3m", "share_of_atoms": 0.167, "formation_energy_eV_per_atom": -2.464, "structure_is_from": "the Materials Project"}, {"formula": "SrSO4", "space_group": "Pnma", "share_of_atoms": 0.167, "formation_energy_eV_per_atom": -2.422, "structure_is_from": "the Materials Project"}], "energy_above_that_mixture_meV_per_atom": 76}, "measured": ["The measured optical gap is 2.7 eV, at an unstated temperature, on a film, taken here to be of the form with space group I4/mmm (quoted by Woods-Robinson et al., arXiv:1910.08153, 2019).", "Measured: band gap 2.7 eV.", "Measured: band gap 2.5 eV."], "structure": {"cell": {"a": 3.99, "c": 17.769}, "sites": [["Sr", "4e", 0, 0, 0.4081], ["Cu", "4d", 0, 0.5, 0.25], ["Zn", "2a", 0, 0, 0], ["O", "4c", 0, 0.5, 0], ["S", "4e", 0, 0, 0.1737]], "relaxed_in": "r²SCAN", "before_relaxation": {"source": "a calculated one from the Materials Project", "space_group": "I4/mmm", "cell": {"a": 4.033, "c": 17.838}, "sites": [["Sr", "4e", 0, 0, 0.4076], ["Cu", "4d", 0, 0.5, 0.25], ["Zn", "2a", 0, 0, 0], ["O", "4c", 0, 0.5, 0], ["S", "4e", 0, 0, 0.174]]}}, "notes_on_the_results": {"notes": ["Through its 4 O and 4 S, Sr shares faces with 5 Sr and 4 Zn, edges with 4 Cu, and corners with 8 Sr and 8 Cu. Through its 4 S, Cu shares edges with 4 Sr and 4 Cu, and corners with 8 Sr, 4 Cu (Cu–S–Cu 112°) and 4 Zn. Through its 4 O and 2 S, Zn shares faces with 8 Sr, and corners with 8 Cu and 4 Zn (Zn–O–Zn 180°).", "The formation energy is relative to fcc Sr (ferromagnetic in r²SCAN, unlike the real metal; the moments lower that metal by about 8 meV per Sr atom), fcc Cu, hcp Zn, O₂ molecules and orthorhombic S₈.", "The relaxed crystal is itself among the listed phases, one from the Materials Project, and the Materials Project or the COD lists a sample in its space group.", "No moments survive from a start with parallel spins.", "The band gap is indirect, from the zone-boundary point k = (0.5, 0.5, 0.5) to Γ. The least direct gap lies at Γ. Here k is in the reciprocal axes of the conventional cell."]}, "run_times": {"relaxation_and_ground_state": ["r²SCAN single point, 2 runs (9 atoms): 8 s (64 k-points, spin-polarised) and 9 s (400 k-points) on 4 vCPUs (AMD EPYC).", "r²SCAN relaxation (9 atoms, 64 k-points, 5 steps): 9 s on 4 vCPUs (AMD EPYC).", "r²SCAN single point with band energies, 2 runs (9 atoms, 64 k-points): 8 s (bands at 8 k-points) and 12 s (bands at 60 k-points) on 4 vCPUs.", "Together these used 3.1 vCPU-minutes."]}}